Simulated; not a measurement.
{"formula": "BiPuO4", "space_group": "I4_1/amd", "property": "Bader charges", "method": {"name": "r²SCAN+U (U = 1 eV on Pu), with Bader's analysis of the density", "program": "our DFT code", "known_error": "In our tests on over 100 crystals, our DFT code's and VASP's mean charges of an element differed by 0.01 e in the median, and by about 0.3 e at most, in perchlorates, where our DFT code's match a calculation with all the electrons."}, "notes": ["A Bader charge is not an oxidation state: in a salt it's usually smaller, and in an alloy it also counts how the atoms share the space.", "Our own script averages the atoms' charges, and gives any maximum of the density on a bond between two like atoms of a non-metal or metalloid to those atoms.", "Electrons between the atoms, as in an electride, count as an atom's unless the density has a maximum there.", "The values leave out spin–orbit coupling.", "The remaining notes are on the crystal's structure and ground state.", "r²SCAN+U can choose the wrong magnetic order, or give one to a crystal that really has none."], "caution": "The crystal's structure or ground state is in some doubt; see the notes after the results.", "values": {"mean_charges_e": {"Bi": 2.15, "Pu": 2.55, "O": -1.18}, "mean_basin_volumes_Å3": {"Bi": 15.4, "Pu": 14.9, "O": 12.4}}, "structure": {"origin_choice": 2, "cell": {"a": 5.421, "c": 10.858}, "sites": [["Bi", "4a", 0, 0.75, 0.125], ["Pu", "4b", 0, 0.25, 0.375], ["O", "16f", 0.263, 0, 0]], "relaxed_in": "r²SCAN+U (U = 1 eV on Pu)", "starting_structure": "a calculated one, made by putting other elements into a structure from the Materials Project or the Crystallography Open Database and relaxing it with the learned potential PET-OMat"}, "ground_state": {"method": "r²SCAN+U", "program": "our DFT code", "energy_above_hull_meV_per_atom": 69, "magnetic_order": "ferromagnetic"}, "notes_on_the_results": {"notes": ["The remaining notes are on the crystal's structure and ground state.", "The ground state's moments on plutonium are the spins alone, without the orbital moments that spin–orbit coupling brings. The real moments on plutonium, and their order, may be quite different, or they may vanish.", "The crystal comes out as a metal with its U, which suits insulators: a U favours moments, and an order of charges or orbitals that would open a gap can be missed."]}, "run_times": {"this_property": ["Our DFT code, r²SCAN+U single point with Bader charges (12 atoms, 1,024 k-points, spin-polarised): 18 s on 16 vCPUs (AMD EPYC)."]}}